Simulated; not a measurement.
{"material": "amorphous SiO₂/largely crystalline HfO₂ with an oxide layer of 75% Rb and 25% Ti", "family": "dipole layers between amorphous silica and largely crystalline hafnia", "design": {"dopant": "Ti", "codopant": "Rb", "share": 75}, "added_cations_1e14_per_cm2": {"Rb": 5.44, "Ti": 1.81}, "method": "Learned potentials made this structure. NEP89 quenched the two films, and PET-MAD relaxed them, and then, with every mass set to 25 u, melted the middle of the stack at 5000 K, held it at 3200 K for 4.5 ps, cooled it to 1400 K in 9 ps and then to 100 K, and relaxed it. r²SCAN at 500 eV (PAW, Γ point, dipole correction) then relaxed it for up to 12 steps, towards 0.12 eV/Å. Atoms tagged 0 stayed where the potentials put them, and those tagged 2 moved as one body. The undoped stacks' and crystalline oxides' values were calculated beforehand in the DFT code, with the same PAW files. A threshold shift is the vacuum step of a blank, which is the same stack with a layer of HfO₂, less this stack's.", "check_against_measurements": "This method missed its check: for six elements, differences between mean shifts were 0.32 V off, where 0.25 was allowed and predicting no change gives 0.44. That supports a large change's direction, and not its size. The other quantities are unchecked. No measured shift was compared for Rb. Measured with Ti alone, in other stacks: about +0.25 V for 1 nm of its oxide (Maeng et al., Applied Physics Letters 96, 082905, 2010).", "limits": "There is no silicon channel, gate metal or fixed charge, and the layer was put at the interface by hand. The potentials have no explicit long-range electrostatics. PET-MAD's energies favour large dipoles more than r²SCAN's do, so it probably exaggerates differences between layers. The slab's free faces can set its gap. The melt's height is fixed by an assumed volume for each oxide, which the added thickness mostly repeats.", "note": "This is one small glass. Its step scatters from glass to glass by 0.6 to 1.2 V, depending on the layer, so only the mean of many is a prediction. A state's shares are as the DFT code divides it among the atoms, and another division would give other shares.", "zero_of_the_shifts": "The blank only adds HfO₂ to HfO₂, which should shift nothing, yet its vacuum step lies 0.26 ± 0.05 V from that of the stack with no layer, for an unknown cause. So the zero of these shifts is unsure by about that much, and those from the blank were mostly more negative than the measured ones.", "threshold_shift_of_all_cells_V": {"mean": -1.564, "standard_error": 0.106, "cells": 126, "mean_from_the_stack_with_no_layer": -1.302}, "r2SCAN": {"vacuum_step_hafnia_less_silica_eV": 0.757, "slab_gap_eV": 3.029, "highest_filled_state_shares": {"O": 0.9, "Si": 0.0, "Hf": 0.06, "Rb": 0.03, "Ti": 0.0}, "lowest_empty_state_shares": {"O": 0.67, "Si": 0.25, "Hf": 0.0, "Rb": 0.07, "Ti": 0.01}, "threshold_shift_V": -1.725, "largest_force_left_eV_per_angstrom": 0.099, "dopants": {"Rb": {"effective_coordination_number": 5.06, "oxygen_bond_angstrom": 2.874, "share_of_its_oxygens_on_Si": 0.32, "share_of_its_oxygens_on_Hf": 0.59}, "Ti": {"effective_coordination_number": 3.65, "oxygen_bond_angstrom": 1.808, "share_of_its_oxygens_on_Si": 0.12, "share_of_its_oxygens_on_Hf": 0.62}}, "Si_O_Si_bridges": 47, "oxygens_on_one_Si": 2, "O_O_bonds": 0}, "structure_from_the_learned_potentials": {"cell_angstrom": [10.5, 10.5, 29.0], "elements": "O O O Si O O Si O O Si Si Si O O Si Si O Si O Si O Si Si Si O O Si O Si O O O Si Si O O Si O O Si O O Si O O O O O O O O O O Si O Si Si O O Si O O O O O O O O Si O O O O Hf Hf O O O O O O O O Hf Hf O O Hf O O O Hf O O O O Hf Hf O O O O Hf O Hf O O O Hf O Hf Hf O O O O O Hf Hf Hf O O O Hf Hf O O Hf O Hf O O O Hf O Hf O O O O Hf O Hf O O Rb O O Ti O Rb O Ti Rb Rb O Rb O Rb", "tags": "011011110011110001000010000011011101011110111101000011001110011110001010212112212221211212111111112222111222212212111221122122111222221121122211111111111111111", "positions_angstrom": [[9.99, 1.163, 5.198], [6.948, 0.787, 11.007], [4.176, 8.709, 12.727], [6.334, 0.602, 6.988], [10.26, 8.028, 9.128], [0.01, 4.087, 12.504], [6.936, 3.788, 11.645], [0.465, 9.154, 11.264], [8.33, 4.993, 7.69], [7.31, 4.896, 8.954], [0.004, 1.747, 9.113], [4.142, 8.603, 9.54], [8.425, 9.415, 10.246], [7.534, 3.739, 10.124], [10.016, 8.405, 7.578], [2.273, 7.023, 6.808], [2.165, 5.665, 5.91], [7.586, 6.557, 11.417], [5.89, 4.426, 8.274], [10.462, 2.546, 5.987], [2.137, 4.033, 7.979], [7.879, 7.685, 5.764], [3.892, 4.553, 11.513], [8.198, 4.75, 6.073], [9.816, 9.944, 7.077], [5.176, 10.099, 6.436], [4.969, 8.501, 6.658], [7.59, 0.715, 5.969], [6.623, 1.046, 12.579], [7.28, 6.269, 9.834], [8.616, 7.689, 7.202], [2.548, 3.742, 11.906], [0.967, 3.935, 11.287], [9.661, 8.456, 10.555], [2.608, 6.528, 8.333], [7.54, 5.169, 12.265], [9.007, 10.452, 5.752], [4.096, 5.91, 12.514], [3.745, 4.848, 9.941], [7.8, 0.31, 9.736], [2.586, 0.055, 11.593], [3.49, 7.952, 6.213], [4.756, 7.332, 12.017], [9.039, 7.295, 11.524], [8.978, 1.366, 9.465], [7.766, 0.392, 18.372], [8.546, 9.016, 5.001], [0.583, 2.755, 10.223], [6.987, 0.029, 8.353], [0.841, 7.789, 6.857], [8.214, 6.169, 5.231], [1.482, 3.083, 5.626], [4.253, 7.328, 10.499], [4.154, 10.158, 11.868], [6.249, 7.796, 5.92], [5.566, 3.624, 6.875], [2.382, 5.154, 9.13], [6.375, 7.422, 12.08], [0.945, 0.436, 9.352], [2.477, 4.132, 6.394], [10.492, 2.224, 7.57], [7.196, 2.598, 12.714], [4.801, 9.824, 10.409], [2.575, 9.026, 9.424], [5.304, 3.802, 11.667], [5.664, 2.043, 7.188], [4.088, 3.887, 6.247], [4.992, 8.235, 8.246], [1.637, 9.937, 10.393], [6.736, 4.058, 5.827], [1.193, 5.224, 10.241], [9.41, 3.754, 5.643], [3.592, 0.399, 21.985], [9.04, 0.406, 19.868], [2.179, 5.655, 22.47], [2.342, 3.949, 18.263], [2.47, 9.163, 20.394], [8.8, 2.157, 23.95], [8.802, 9.153, 23.951], [10.201, 9.134, 20.291], [1.064, 0.406, 22.185], [6.315, 3.907, 22.185], [0.742, 9.156, 23.997], [6.41, 5.672, 18.162], [10.096, 0.405, 23.577], [7.753, 3.891, 18.295], [2.418, 5.707, 20.259], [2.18, 9.155, 22.471], [0.003, 0.26, 18.401], [8.801, 5.657, 23.952], [10.482, 7.573, 18.323], [8.842, 3.925, 19.93], [7.745, 7.391, 18.375], [10.168, 2.359, 19.73], [4.951, 5.613, 19.94], [6.688, 5.668, 16.313], [3.948, 7.386, 19.833], [6.422, 2.128, 18.406], [8.843, 7.4, 21.993], [3.55, 9.153, 23.943], [8.844, 0.401, 21.994], [0.741, 2.156, 23.998], [1.149, 9.162, 18.899], [5.224, 0.376, 18.258], [1.255, 5.953, 18.538], [6.316, 0.408, 22.185], [3.59, 3.903, 21.987], [1.062, 3.905, 22.182], [4.843, 7.405, 23.572], [0.855, 5.475, 16.565], [7.432, 9.157, 22.478], [2.178, 2.157, 22.47], [4.996, 9.143, 20.084], [5.989, 2.156, 23.999], [6.81, 1.917, 16.387], [5.154, 3.828, 18.104], [10.177, 5.457, 19.658], [4.843, 0.405, 23.571], [10.096, 3.905, 23.576], [1.221, 1.882, 18.557], [2.431, 2.122, 20.249], [1.065, 7.405, 22.184], [6.317, 7.407, 22.187], [3.889, 3.902, 19.772], [4.843, 3.905, 23.571], [5.99, 5.655, 23.999], [7.725, 5.674, 20.37], [6.47, 9.144, 18.533], [2.679, 3.9, 14.926], [7.43, 2.157, 22.477], [3.548, 2.154, 23.941], [3.55, 5.657, 23.942], [0.743, 5.654, 23.997], [10.096, 7.405, 23.576], [9.22, 0.12, 15.667], [9.026, 7.375, 19.87], [3.592, 7.401, 21.986], [7.668, 2.134, 20.315], [7.708, 9.148, 20.296], [8.841, 3.904, 21.994], [7.431, 5.656, 22.479], [5.99, 9.158, 23.998], [3.922, 0.4, 19.845], [5.208, 7.466, 18.185], [2.505, 0.265, 18.32], [8.711, 3.826, 15.613], [7.192, 0.22, 13.791], [2.511, 7.567, 18.325], [1.819, 3.931, 16.39], [4.969, 2.176, 20.02], [4.048, 9.05, 16.065], [6.708, 9.308, 16.465], [7.53, 0.295, 15.745], [1.358, 6.114, 13.703], [5.317, 3.804, 14.972], [4.959, 0.831, 12.615], [8.771, 7.607, 15.873], [0.784, 2.47, 16.651], [0.53, 1.394, 13.988]]}, "structure_after_r2SCAN": {"cell_angstrom": [10.5, 10.5, 29.0], "elements": "O O O Si O O Si O O Si Si Si O O Si Si O Si O Si O Si Si Si O O Si O Si O O O Si Si O O Si O O Si O O Si O O O O O O O O O O Si O Si Si O O Si O O O O O O O O Si O O O O Hf Hf O O O O O O O O Hf Hf O O Hf O O O Hf O O O O Hf Hf O O O O Hf O Hf O O O Hf O Hf Hf O O O O O Hf Hf Hf O O O Hf Hf O O Hf O Hf O O O Hf O Hf O O O O Hf O Hf O O Rb O O Ti O Rb O Ti Rb Rb O Rb O Rb", "tags": "011011110011110001000010000011011101011110111101000011001110011110001010212112212221211212111111112222111222212212111221122122111222221121122211111111111111111", "positions_angstrom": [[9.99, 1.163, 5.198], [6.918, 0.83, 10.952], [4.19, 8.697, 12.698], [6.334, 0.602, 6.988], [10.25, 8.046, 9.125], [0.059, 4.206, 12.52], [6.951, 3.772, 11.616], [0.484, 9.162, 11.248], [8.33, 4.993, 7.69], [7.31, 4.896, 8.954], [0.001, 1.776, 9.128], [4.14, 8.616, 9.536], [8.425, 9.427, 10.263], [7.56, 3.736, 10.096], [10.016, 8.405, 7.578], [2.273, 7.023, 6.808], [2.165, 5.665, 5.91], [7.594, 6.558, 11.399], [5.89, 4.426, 8.274], [10.462, 2.546, 5.987], [2.137, 4.033, 7.979], [7.879, 7.685, 5.764], [3.91, 4.52, 11.512], [8.198, 4.75, 6.073], [9.816, 9.944, 7.077], [5.176, 10.099, 6.436], [4.969, 8.501, 6.658], [7.59, 0.715, 5.969], [6.686, 1.036, 12.555], [7.285, 6.275, 9.814], [8.616, 7.689, 7.202], [2.556, 3.692, 11.827], [0.979, 3.984, 11.286], [9.665, 8.471, 10.562], [2.608, 6.528, 8.333], [7.54, 5.166, 12.23], [9.007, 10.452, 5.752], [4.13, 5.897, 12.458], [3.768, 4.84, 9.931], [7.799, 0.314, 9.732], [2.621, 0.058, 11.586], [3.49, 7.952, 6.213], [4.771, 7.321, 11.984], [9.053, 7.288, 11.504], [8.983, 1.353, 9.439], [8.234, 0.47, 17.94], [8.546, 9.016, 5.001], [0.511, 2.821, 10.228], [6.987, 0.029, 8.353], [0.841, 7.789, 6.857], [8.214, 6.169, 5.231], [1.482, 3.083, 5.626], [4.242, 7.334, 10.474], [4.193, 10.158, 11.862], [6.249, 7.796, 5.92], [5.566, 3.624, 6.875], [2.408, 5.154, 9.134], [6.387, 7.44, 12.032], [0.972, 0.493, 9.386], [2.477, 4.132, 6.394], [10.492, 2.224, 7.57], [7.248, 2.593, 12.673], [4.814, 9.83, 10.392], [2.578, 9.048, 9.402], [5.323, 3.763, 11.624], [5.664, 2.043, 7.188], [4.088, 3.887, 6.247], [4.992, 8.235, 8.246], [1.656, 9.954, 10.393], [6.736, 4.058, 5.827], [1.219, 5.261, 10.234], [9.41, 3.754, 5.643], [4.03, 0.491, 21.626], [9.48, 0.499, 19.488], [2.617, 5.748, 22.111], [2.774, 4.062, 17.873], [2.906, 9.246, 20.03], [9.238, 2.25, 23.591], [9.24, 9.245, 23.592], [10.648, 9.234, 19.929], [1.502, 0.499, 21.826], [6.753, 4.0, 21.826], [1.18, 9.249, 23.638], [6.868, 5.768, 17.911], [10.534, 0.498, 23.218], [8.194, 3.972, 17.967], [2.845, 5.789, 19.895], [2.618, 9.248, 22.112], [0.454, 0.349, 18.036], [9.239, 5.75, 23.594], [10.917, 7.663, 17.966], [9.301, 4.013, 19.585], [8.188, 7.499, 18.058], [10.613, 2.472, 19.296], [5.375, 5.703, 19.62], [7.155, 5.781, 16.056], [4.361, 7.474, 19.494], [6.853, 2.245, 18.108], [9.281, 7.493, 21.634], [3.988, 9.246, 23.584], [9.282, 0.494, 21.635], [1.18, 2.249, 23.639], [1.587, 9.247, 18.54], [5.683, 0.474, 17.953], [1.674, 6.034, 18.188], [6.754, 0.501, 21.826], [4.029, 3.995, 21.628], [1.501, 3.998, 21.823], [5.282, 7.498, 23.213], [1.157, 5.511, 16.251], [7.87, 9.249, 22.119], [2.616, 2.249, 22.111], [5.422, 9.232, 19.765], [6.428, 2.248, 23.64], [7.206, 2.026, 16.084], [5.59, 3.927, 17.784], [10.61, 5.562, 19.323], [5.281, 0.497, 23.212], [10.534, 3.998, 23.217], [1.681, 1.958, 18.166], [2.866, 2.22, 19.865], [1.503, 7.498, 21.825], [6.755, 7.5, 21.828], [4.305, 4.0, 19.431], [5.282, 3.998, 23.212], [6.428, 5.748, 23.64], [8.151, 5.763, 19.991], [6.891, 9.215, 18.244], [3.098, 4.202, 14.575], [7.868, 2.249, 22.118], [3.987, 2.246, 23.582], [3.988, 5.75, 23.583], [1.181, 5.747, 23.638], [10.534, 7.497, 23.217], [9.598, 0.144, 15.283], [9.483, 7.47, 19.524], [4.031, 7.494, 21.627], [8.12, 2.202, 19.944], [8.157, 9.276, 19.942], [9.279, 3.997, 21.635], [7.869, 5.749, 22.12], [6.428, 9.25, 23.639], [4.358, 0.496, 19.505], [5.646, 7.549, 17.884], [2.963, 0.34, 17.953], [9.12, 3.892, 15.304], [7.337, 0.179, 13.679], [2.942, 7.637, 17.952], [2.224, 4.046, 16.021], [5.403, 2.282, 19.697], [4.469, 9.156, 15.808], [7.106, 9.326, 16.192], [7.932, 0.354, 15.622], [1.473, 6.36, 13.572], [5.707, 3.952, 14.848], [5.013, 0.805, 12.622], [9.122, 7.648, 15.536], [1.319, 2.489, 16.229], [0.787, 1.469, 13.702]]}, "run_times": ["melt and quench of 2 cells with the learned potential PET-MAD, 64 runs (159 atoms): 2,963 to 5,869 s each on 4 vCPUs (AMD EPYC, Intel Xeon).", "r²SCAN relaxation, 126 runs (159 atoms): 98 to 1,283 s each on 16 vCPUs (AMD EPYC, Intel Xeon).", "HSE06 single point, 4 runs (159 atoms): 597 to 708 s each on 16 vCPUs (AMD EPYC)."]}